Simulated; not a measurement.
{"formula": "BaCaMnSe3", "space_group": "Cmcm", "property": "electric field gradients and quadrupole couplings", "method": {"name": "r²SCAN+rVV10", "program": "dft", "known_error": "In our tests on 74 crystals, none a known magnet or with a U, 83 quadrupole couplings lay typically 10% from the measured ones, but small ones can be far off, and in four salts with nearly degenerate d orbitals Fe's Mössbauer splittings were mostly 1.6 to 3 times too large."}, "notes": ["The gradients are for atoms at rest. Vzz is the tensor's principal value of largest size. A coupling is the size of eQVzz/h, for the isotope's tabulated quadrupole moment Q (Stone, IAEA, INDC(NDS)-0833, 2021). A site's number counts its element's sites in the structure's order.", "The gradients are those of the magnetic state, whose order, uneven filling of the orbitals or slight distortion can give a site a gradient or an asymmetry that the structure's symmetry forbids. Where it makes a site's atoms differ, the largest is given. An NQR line leaves out the hyperfine field of that order, which would split it.", "The remaining notes are on the crystal's structure and ground state.", "Without a U, the gap in r²SCAN+rVV10 of a compound with moments on an open d shell can be several times too narrow.", "r²SCAN+rVV10 can choose the wrong magnetic order, or give one to a crystal that really has none."], "caution": "Some of these results are doubtful; see the notes after them.", "structure": {"cell": {"a": 4.281, "b": 14.117, "c": 10.916}, "sites": [["Ba", "4c", 0, 0.2519, 0.25], ["Ca", "4a", 0, 0, 0], ["Mn", "4c", 0, 0.5313, 0.25], ["Se", "4c", 0, 0.9307, 0.25], ["Se", "8f", 0, 0.3635, 0.5675]], "relaxed_in": "r²SCAN+rVV10", "starting_structure": "a calculated one from the Open Quantum Materials Database"}, "values": {"sites": {"Ba": {"Vzz_1e21_V_per_m2": -2.57, "asymmetry": 0.16, "isotope": "137Ba", "quadrupole_coupling_size_MHz": 14.7, "highest_NQR_line_MHz": 7.36}, "Ca": {"Vzz_1e21_V_per_m2": 0.38, "asymmetry": 0.2, "isotope": "43Ca", "quadrupole_coupling_size_MHz": 0.372, "highest_NQR_line_MHz": 0.079}, "Mn": {"Vzz_1e21_V_per_m2": -2.62, "asymmetry": 0.42, "Vzz_axis": "along c", "isotope": "55Mn", "quadrupole_coupling_size_MHz": 20.9, "highest_NQR_line_MHz": 6.07}, "Se1": {"Vzz_1e21_V_per_m2": 8.45, "asymmetry": 0.98}, "Se2": {"Vzz_1e21_V_per_m2": 6.18, "asymmetry": 0.08}}}, "ground_state": {"method": "r²SCAN+rVV10", "program": "dft", "energy_above_hull_meV_per_atom": 24, "magnetic_order": "antiferromagnetic"}, "notes_on_the_results": {"notes": ["By Löwdin's projections, Mn's d orbitals hold 5.41 electrons, and dxy + dx²−y² − (dxz + dyz)/2 − dz² is −0.03, with z along the axis of Vzz. These counts move charge from anions to cations, so they compare only between sites with like neighbours, and to about 0.03 electron. A positive imbalance makes Vzz more positive, but uneven p orbitals, which aren't counted, often outweigh it.", "Where the asymmetry is near 1, Vzz's sign and axis say little."]}, "run_times": {"this_property": ["r²SCAN+rVV10 single point with electric field gradients (24 atoms, 60 k-points, spin-polarised): 42 s on 16 vCPUs (AMD EPYC).", "r²SCAN+rVV10 single point (24 atoms, 60 k-points, spin-polarised): 59 s on 16 vCPUs (AMD EPYC).", "Together these used 27 vCPU-minutes."]}}